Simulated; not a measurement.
{"material": "amorphous SiO₂/largely crystalline HfO₂ with an oxide layer of Po", "family": "dipole layers between amorphous silica and largely crystalline hafnia", "design": {"dopant": "Po", "codopant": null, "share": 50}, "added_cations_1e14_per_cm2": {"Po": 7.26}, "method": "Learned potentials made this structure. NEP89 quenched the two films, and PET-MAD relaxed them, and then, with every mass set to 25 u, melted the middle of the stack at 5000 K, held it at 3200 K for 4.5 ps, cooled it to 1400 K in 9 ps and then to 100 K, and relaxed it. r²SCAN at 500 eV (PAW, Γ point, dipole correction) then relaxed it for up to 12 steps, towards 0.12 eV/Å. Atoms tagged 0 stayed where the potentials put them, and those tagged 2 moved as one body. The undoped stacks' and crystalline oxides' values were calculated beforehand in the DFT code, with the same PAW files. A threshold shift is the vacuum step of a blank, which is the same stack with a layer of HfO₂, less this stack's.", "check_against_measurements": "This method missed its check: for six elements, differences between mean shifts were 0.32 V off, where 0.25 was allowed and predicting no change gives 0.44. That supports a large change's direction, and not its size. The other quantities are unchecked. No measured shift was compared for Po.", "limits": "There is no silicon channel, gate metal or fixed charge, and the layer was put at the interface by hand. The potentials have no explicit long-range electrostatics. PET-MAD's energies favour large dipoles more than r²SCAN's do, so it probably exaggerates differences between layers. The slab's free faces can set its gap. The melt's height is fixed by an assumed volume for each oxide, which the added thickness mostly repeats.", "note": "This is one small glass. Its step scatters from glass to glass by 0.6 to 1.2 V, depending on the layer, so only the mean of many is a prediction. A state's shares are as the DFT code divides it among the atoms, and another division would give other shares.", "zero_of_the_shifts": "The blank only adds HfO₂ to HfO₂, which should shift nothing, yet its vacuum step lies 0.26 ± 0.05 V from that of the stack with no layer, for an unknown cause. So the zero of these shifts is unsure by about that much, and those from the blank were mostly more negative than the measured ones.", "threshold_shift_of_all_cells_V": {"mean": -0.785, "standard_error": 0.059, "cells": 126, "mean_from_the_stack_with_no_layer": -0.517}, "r2SCAN": {"vacuum_step_hafnia_less_silica_eV": -0.884, "slab_gap_eV": 3.072, "highest_filled_state_shares": {"O": 0.95, "Si": 0.0, "Hf": 0.05, "Po": 0.0}, "lowest_empty_state_shares": {"O": 0.5, "Si": 0.0, "Hf": 0.06, "Po": 0.43}, "threshold_shift_V": -0.957, "largest_force_left_eV_per_angstrom": 0.096, "dopants": {"Po": {"effective_coordination_number": 3.73, "oxygen_bond_angstrom": 2.101, "share_of_its_oxygens_on_Si": 0.31, "share_of_its_oxygens_on_Hf": 0.65}}, "Si_O_Si_bridges": 42, "oxygens_on_one_Si": 12, "O_O_bonds": 0}, "structure_from_the_learned_potentials": {"cell_angstrom": [10.5, 10.5, 30.0], "elements": "O Si O Si O O Si Si O Si O Si O O O O Si O O O O Si Si O O O Si O O O O O Si O O O O Si O O O O Si O O Si Si Si O O O Si O O Si O O O O O O Si Si O O O O O Si Si Si Si O Hf O O Hf O O O Hf Hf O O O Hf O Hf O Hf O O Hf O O O O Hf O O O O O Hf Hf O O Hf Hf O O Hf Hf O Hf O O Hf O O O O O O O O Hf O Hf O Hf O O O O O O Hf O O O Hf Hf Hf O O Po O O O O Po O O Po Po O O Po Po Po O O O O O Po O", "tags": "001110000111110001010111100110010101011101101011111100110110000000000011112222222112121111212222121111112121222222222121111222211122121211112111111111111111111111111111", "positions_angstrom": [[10.264, 2.8, 5.586], [2.263, 7.018, 7.13], [3.479, 3.501, 13.037], [6.295, 8.935, 12.278], [3.665, 5.824, 10.593], [3.798, 2.827, 8.375], [10.419, 5.594, 7.626], [8.931, 3.667, 6.094], [3.517, 6.931, 6.127], [9.186, 2.371, 15.27], [4.05, 1.831, 10.982], [4.826, 2.523, 9.715], [8.531, 2.08, 12.366], [6.636, 9.795, 10.899], [2.628, 7.058, 8.711], [5.298, 7.05, 7.951], [6.586, 6.3, 8.543], [7.281, 7.598, 12.364], [7.691, 7.498, 8.608], [8.834, 6.329, 10.606], [1.378, 5.684, 6.947], [3.11, 8.234, 12.592], [4.436, 2.32, 12.502], [9.013, 2.657, 10.039], [10.444, 0.739, 10.851], [4.754, 1.205, 6.434], [3.985, 2.627, 6.771], [8.51, 0.156, 9.098], [6.931, 6.222, 16.663], [5.816, 10.239, 8.404], [1.142, 0.468, 6.216], [2.17, 9.23, 13.482], [9.658, 3.0, 8.656], [6.047, 2.694, 12.826], [2.437, 2.69, 6.222], [5.275, 5.511, 12.594], [10.167, 6.987, 8.402], [8.244, 6.291, 12.1], [6.276, 1.74, 9.623], [4.723, 8.548, 12.477], [7.506, 3.908, 5.308], [2.585, 8.253, 11.043], [6.881, 0.21, 9.532], [3.308, 9.922, 7.526], [6.672, 9.848, 13.589], [5.055, 7.336, 6.364], [10.106, 10.218, 9.591], [9.074, 7.434, 9.477], [6.263, 6.108, 10.12], [0.363, 3.324, 11.828], [9.708, 8.752, 10.172], [5.128, 5.361, 11.011], [1.452, 8.335, 6.622], [1.031, 9.946, 8.622], [2.474, 6.829, 10.282], [5.287, 3.899, 10.367], [5.306, 8.948, 6.14], [1.122, 6.072, 10.849], [0.776, 7.041, 14.982], [5.923, 6.235, 5.498], [10.247, 4.506, 8.808], [1.723, 9.815, 7.201], [6.281, 4.722, 6.069], [6.855, 5.044, 7.559], [4.933, 3.802, 6.141], [8.547, 2.899, 7.477], [9.44, 5.187, 6.404], [0.447, 2.175, 8.071], [0.943, 2.064, 6.501], [4.836, 10.209, 7.098], [7.57, 3.267, 12.961], [9.806, 2.189, 11.366], [2.11, 4.813, 15.014], [5.166, 5.388, 17.225], [0.646, 6.319, 24.628], [0.64, 8.761, 24.69], [9.395, 2.373, 24.267], [2.391, 6.368, 22.67], [4.141, 6.318, 24.627], [2.392, 1.121, 22.686], [2.391, 7.614, 24.259], [2.198, 4.686, 19.662], [1.852, 1.969, 16.756], [9.392, 9.093, 22.877], [8.117, 3.343, 14.498], [5.894, 2.373, 24.267], [0.935, 7.598, 17.617], [4.01, 5.158, 14.157], [7.69, 10.075, 21.123], [1.101, 8.705, 19.197], [5.889, 6.372, 22.669], [2.84, 6.703, 13.134], [0.644, 4.956, 23.152], [2.392, 3.839, 22.87], [7.643, 8.761, 24.692], [0.643, 3.518, 24.686], [4.066, 5.108, 20.854], [9.392, 7.617, 24.26], [5.817, 4.148, 18.611], [5.918, 8.969, 19.655], [2.508, 10.057, 18.913], [4.901, 0.763, 18.56], [4.131, 10.187, 21.095], [9.218, 0.74, 20.231], [4.142, 10.207, 23.168], [9.702, 8.958, 19.948], [9.395, 6.369, 22.673], [9.455, 4.611, 20.184], [7.644, 10.209, 23.17], [5.894, 3.843, 22.872], [7.644, 1.076, 24.645], [2.393, 2.371, 24.268], [0.642, 10.208, 23.168], [9.396, 3.839, 22.868], [7.646, 4.955, 23.149], [0.646, 1.074, 24.644], [4.141, 8.759, 24.688], [0.416, 2.528, 18.021], [4.144, 1.073, 24.643], [3.881, 6.663, 15.882], [10.136, 0.562, 18.243], [9.677, 2.666, 19.777], [4.019, 0.107, 15.833], [5.894, 9.097, 22.88], [7.646, 3.518, 24.682], [5.893, 1.125, 22.686], [5.892, 7.615, 24.259], [7.686, 0.379, 18.824], [8.506, 10.223, 17.161], [3.019, 5.099, 17.895], [4.142, 4.955, 23.151], [2.392, 9.094, 22.877], [7.596, 4.816, 21.026], [9.393, 1.12, 22.687], [4.841, 6.878, 18.725], [7.641, 6.32, 24.623], [0.77, 0.199, 20.874], [2.694, 0.984, 20.464], [0.68, 5.001, 21.04], [5.059, 4.297, 15.573], [4.142, 3.516, 24.684], [5.93, 0.568, 20.326], [2.068, 6.198, 16.421], [5.909, 3.654, 20.469], [2.019, 2.698, 19.524], [6.431, 9.901, 16.509], [7.854, 8.029, 20.096], [0.041, 2.034, 14.42], [0.445, 4.571, 18.532], [4.479, 2.219, 20.635], [7.759, 4.743, 12.32], [4.258, 7.303, 20.57], [9.581, 3.079, 16.662], [7.192, 2.147, 20.534], [0.096, 8.731, 14.246], [1.915, 1.155, 14.954], [9.069, 8.586, 15.843], [9.595, 6.419, 13.053], [4.627, 9.562, 17.605], [8.841, 6.696, 16.953], [5.815, 0.719, 14.863], [8.843, 6.198, 19.082], [2.268, 7.213, 19.946], [8.057, 8.313, 18.032], [4.246, 1.001, 13.442], [0.798, 10.073, 15.659], [0.888, 5.238, 12.715], [8.383, 0.984, 15.606]]}, "structure_after_r2SCAN": {"cell_angstrom": [10.5, 10.5, 30.0], "elements": "O Si O Si O O Si Si O Si O Si O O O O Si O O O O Si Si O O O Si O O O O O Si O O O O Si O O O O Si O O Si Si Si O O O Si O O Si O O O O O O Si Si O O O O O Si Si Si Si O Hf O O Hf O O O Hf Hf O O O Hf O Hf O Hf O O Hf O O O O Hf O O O O O Hf Hf O O Hf Hf O O Hf Hf O Hf O O Hf O O O O O O O O Hf O Hf O Hf O O O O O O Hf O O O Hf Hf Hf O O Po O O O O Po O O Po Po O O Po Po Po O O O O O Po O", "tags": "001110000111110001010111100110010101011101101011111100110110000000000011112222222112121111212222121111112121222222222121111222211122121211112111111111111111111111111111", "positions_angstrom": [[10.264, 2.8, 5.586], [2.263, 7.018, 7.13], [3.568, 3.367, 12.903], [6.46, 8.851, 12.226], [3.7, 5.683, 10.531], [3.798, 2.827, 8.375], [10.419, 5.594, 7.626], [8.931, 3.667, 6.094], [3.517, 6.931, 6.127], [9.366, 2.209, 15.16], [4.177, 1.701, 10.926], [4.893, 2.463, 9.666], [8.624, 1.961, 12.341], [6.735, 9.708, 10.834], [2.628, 7.058, 8.711], [5.298, 7.05, 7.951], [6.586, 6.3, 8.543], [7.438, 7.515, 12.364], [7.691, 7.498, 8.608], [8.89, 6.273, 10.579], [1.378, 5.684, 6.947], [3.316, 8.074, 12.586], [4.566, 2.192, 12.443], [9.06, 2.624, 10.048], [10.511, 0.681, 10.828], [4.754, 1.205, 6.434], [3.985, 2.627, 6.771], [8.561, 0.127, 9.05], [7.169, 5.841, 16.358], [5.816, 10.239, 8.404], [1.142, 0.468, 6.216], [2.39, 9.056, 13.504], [9.658, 3.0, 8.656], [6.164, 2.582, 12.784], [2.437, 2.69, 6.222], [5.378, 5.405, 12.545], [10.167, 6.987, 8.402], [8.354, 6.176, 12.085], [6.368, 1.715, 9.568], [4.912, 8.418, 12.482], [7.506, 3.908, 5.308], [2.766, 8.148, 11.052], [6.938, 0.172, 9.491], [3.308, 9.922, 7.526], [6.858, 9.824, 13.48], [5.055, 7.336, 6.364], [10.129, 10.178, 9.574], [9.076, 7.416, 9.477], [6.286, 6.086, 10.114], [0.437, 3.256, 11.812], [9.717, 8.724, 10.187], [5.178, 5.274, 10.97], [1.452, 8.335, 6.622], [1.031, 9.946, 8.622], [2.541, 6.749, 10.271], [5.375, 3.822, 10.332], [5.306, 8.948, 6.14], [1.192, 6.043, 10.885], [0.997, 6.729, 14.908], [5.923, 6.235, 5.498], [10.247, 4.506, 8.808], [1.723, 9.815, 7.201], [6.281, 4.722, 6.069], [6.855, 5.044, 7.559], [4.933, 3.802, 6.141], [8.547, 2.899, 7.477], [9.44, 5.187, 6.404], [0.447, 2.175, 8.071], [0.943, 2.064, 6.501], [4.836, 10.209, 7.098], [7.679, 3.159, 12.927], [9.887, 2.122, 11.34], [2.236, 4.527, 14.906], [5.471, 4.936, 17.071], [1.071, 5.837, 24.374], [1.066, 8.278, 24.436], [9.821, 1.891, 24.013], [2.817, 5.886, 22.416], [4.566, 5.836, 24.373], [2.818, 0.638, 22.432], [2.817, 7.132, 24.005], [2.67, 4.219, 19.556], [2.158, 1.682, 16.491], [9.817, 8.611, 22.622], [8.277, 3.222, 14.452], [6.32, 1.89, 24.013], [1.219, 7.273, 17.495], [4.151, 4.947, 14.1], [8.096, 9.644, 20.878], [1.499, 8.343, 19.086], [6.314, 5.89, 22.415], [3.014, 6.545, 13.104], [1.07, 4.473, 22.897], [2.818, 3.356, 22.616], [8.069, 8.279, 24.438], [1.068, 3.035, 24.432], [4.519, 4.64, 20.634], [9.818, 7.134, 24.006], [6.233, 3.647, 18.347], [6.265, 8.56, 19.499], [2.892, 9.652, 18.578], [5.191, 0.378, 18.393], [4.502, 9.713, 20.836], [9.558, 0.389, 19.962], [4.568, 9.725, 22.914], [10.021, 8.614, 19.607], [9.821, 5.886, 22.419], [9.861, 4.296, 19.921], [8.069, 9.726, 22.916], [6.32, 3.361, 22.618], [8.069, 0.593, 24.39], [2.819, 1.888, 24.014], [1.068, 9.725, 22.914], [9.822, 3.356, 22.614], [8.072, 4.473, 22.895], [1.072, 0.591, 24.39], [4.566, 8.277, 24.434], [0.758, 2.23, 17.796], [4.569, 0.591, 24.389], [4.042, 6.3, 15.844], [10.41, 0.313, 17.988], [10.07, 2.351, 19.573], [4.252, -0.263, 15.685], [6.319, 8.615, 22.626], [8.072, 3.036, 24.428], [6.319, 0.642, 22.432], [6.317, 7.133, 24.005], [8.002, -0.045, 18.61], [8.794, 9.902, 16.899], [3.437, 4.681, 17.783], [4.568, 4.472, 22.897], [2.817, 8.611, 22.623], [8.007, 4.39, 20.758], [9.819, 0.637, 22.433], [5.402, 6.393, 18.619], [8.066, 5.838, 24.368], [1.218, -0.312, 20.571], [3.125, 0.559, 20.193], [1.1, 4.584, 20.797], [5.235, 3.916, 15.381], [4.568, 3.034, 24.43], [6.316, 0.133, 20.116], [2.246, 5.774, 16.451], [6.336, 3.221, 20.228], [2.377, 2.268, 19.302], [6.701, 9.659, 16.31], [8.202, 7.675, 19.812], [0.188, 1.846, 14.259], [0.934, 4.276, 18.271], [4.876, 1.804, 20.452], [7.85, 4.632, 12.277], [4.712, 6.888, 20.393], [9.873, 2.91, 16.521], [7.615, 1.705, 20.312], [0.308, 8.4, 14.131], [2.01, 0.874, 14.7], [9.251, 8.264, 15.572], [9.705, 6.23, 13.043], [4.91, 9.208, 17.379], [9.038, 6.338, 16.688], [5.986, 0.574, 14.818], [9.168, 5.803, 18.76], [2.75, 6.871, 19.736], [8.283, 7.948, 17.76], [4.387, 0.906, 13.427], [0.819, 9.876, 15.478], [1.039, 5.098, 12.709], [8.549, 0.839, 15.513]]}, "run_times": ["melt and quench of 2 cells with the learned potential PET-MAD, 64 runs (168 atoms): 2,073 to 5,626 s each on 4 vCPUs (AMD EPYC, Intel Xeon).", "r²SCAN relaxation, 128 runs (168 atoms): 518 to 2,267 s each on 16 vCPUs (AMD EPYC, Intel Xeon).", "HSE06 single point, 4 runs (168 atoms): 678 to 897 s each on 16 vCPUs (AMD EPYC)."]}